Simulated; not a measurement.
{"formula": "Na3PdAs3", "space_group": "C2/m", "property": "orbital make-up of the electronic states", "method": {"name": "r²SCAN, with Löwdin's projections of the states", "program": "our DFT code", "known_error": "In our tests on 61 crystals, our DFT code and VASP agreed within 0.05 eV on a centre and 1 point on a share nine times in ten, but another choice of orbitals often changes a share by 10 to 60% of itself, and typically moves a centre by 0.1 eV, or by 0.3 for an early metal's d and 0.7 for a metal's p."}, "notes": ["Our DFT code projects the states on free atoms' orbitals, made orthogonal by Löwdin's method, and our own script averages over energy, so counts and shares are approximate.", "A shell's centre is the mean energy of the middle 80% of its filled states, over all its element's atoms, and its marks are the means around their 10% and 90% points. Its count includes its share of the bonds, so a formally empty shell has one too.", "Energies are from the Fermi level, and states are counted down to −12 eV, or −17 for As 4s and As 4p. A shell may have gaps between its marks, so its centre is a mean and needn't be a level. Weight in a distant band can pull a mark far out, and the centre too.", "Densities of states are of both spins, and are converged to about 5%, except beside narrow peaks and in dips. Those at the Fermi level are averaged over about 0.1 eV, so beside a steep edge they take in its tail.", "The rest of the states lies in shells that aren't named, such as most elements' outer s, or in no orbital, as between the atoms. Most metals' empty p shells aren't projected on, so their neighbours' counts and shares take in part of that weight."], "structure": {"cell": {"a": 10.569, "b": 4.431, "c": 13.506, "beta": 110.82}, "sites": [["Na", "4i", 0.0225, 0, 0.3722], ["Na", "4i", 0.1016, 0, 0.9189], ["Na", "4i", 0.2441, 0, 0.2279], ["Pd", "4i", 0.2532, 0, 0.5924], ["As", "4i", 0.3756, 0, 0.4602], ["As", "4i", 0.3929, 0, 0.9235], ["As", "4i", 0.4581, 0, 0.7668]], "relaxed_in": "r²SCAN", "starting_structure": "a calculated one from the Alexandria database"}, "values": {"filled_shells": {"Pd 4d": {"electrons_per_atom": 9.3, "centre_eV": -3.03, "lower_mark_eV": -4.5, "upper_mark_eV": -1.3}, "As 4s": {"electrons_per_atom": 1.7, "centre_eV": -10.97, "lower_mark_eV": -13.1, "upper_mark_eV": -6.2}, "As 4p": {"electrons_per_atom": 3.8, "centre_eV": -3.02, "lower_mark_eV": -5.9, "upper_mark_eV": -0.7}}, "states_at_the_fermi_level_per_eV_per_atom": 0.3, "mean_states_per_eV_per_atom_in_ranges_from_the_fermi_level": {"−1.5 to 0 eV": 0.42, "−0.3 to 0 eV": 0.33, "0 to 0.3 eV": 0.28, "0 to 1.5 eV": 0.2}, "shares_at_the_fermi_level_percent": {"As 4p": 69, "Pd 4d": 21, "As 4s": 3, "the rest": 7}, "states_at_the_fermi_level_per_eV_per_atom_of_its_element": {"Pd 4d": 0.44, "As 4s": 0.019, "As 4p": 0.49}}, "ground_state": {"method": "r²SCAN", "program": "our DFT code", "energy_above_hull_meV_per_atom": 43, "magnetic_order": "none"}, "notes_on_the_results": {"notes": ["Within 1.5 eV of the Fermi level the density of states, per eV and atom and averaged over about 0.1 eV, is highest (0.62) at −1.35 eV. Within 1.5 eV of the Fermi level it is lowest (0.13) at +1.25 eV."]}, "run_times": {"this_property": ["Our DFT code, r²SCAN single point with density of states (14 atoms, 9×9×9 k-mesh, 16×16×16 k-mesh for the density of states): 4.3 min on 16 vCPUs (Intel Xeon)."]}}